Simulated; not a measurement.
{"formula": "AgSbBr4", "space_group": "C2/c", "property": "one free layer's structure and bands, and the energy to peel it off the crystal", "method": {"name": "r²SCAN+rVV10, with HSE06 for the gap that is marked so", "program": "dft", "known_error": "In our tests its exfoliation energies lay within the wide scatter of measurements for three crystals and 35% under the one measurement for a fourth, the gaps of 11 monolayers were on average a fifth narrower than tunnelling spectra give on a substrate (which itself narrows them), and the ionisation energies of three dichalcogenides were within 0.15 eV of the usual values on a substrate, so that with the narrow gaps their affinities came out 0.4 to 0.6 eV too large, while wide-gap BN's ionisation energy was 1.5 eV too small. Those tests were all without HSE06."}, "notes": ["Here k is in the reciprocal vectors of the layer's cell.", "The layer's other figures leave out spin–orbit coupling.", "The shortest contact between the crystal's layers is Br–Br.", "The layer was relaxed with about 14 Å of vacuum between its images, keeping its symmetry, and wasn't tested for distortions or unstable vibrations. Its cell is converged to about 0.3% by its stress, with any steps made between relaxations in fixed cells.", "The space group and the ground state are the bulk crystal's, as are the sizes of the errors in the later notes, though their warnings about the method hold for the layer too.", "The remaining notes are on the crystal's structure and ground state.", "r²SCAN+rVV10 puts Cu's and Ag's filled d levels too high, so such a compound's gap is typically 1 to 2 eV too narrow, and can close.", "With spin–orbit coupling a gap in r²SCAN+rVV10 is usually too narrow, so it needn't be nearer the real one than the gap without."], "caution": "Some of these results are doubtful; see the notes after them.", "values": {"exfoliation_energy_meV_per_Å2": 14.5, "exfoliation_energy_meV_per_atom": 56, "layer_band_gap_eV": 2.48, "layer_gap_is_direct": false, "layer_least_direct_gap_eV": 2.67, "layer_valence_top_at": "a point near k = (0.16, 0.18)", "layer_conduction_bottom_at": "a point near k = (0.16, −0.27)", "layer_band_gap_hse06_eV": 3.02, "layer_band_gap_with_spin_orbit_eV": 2.39, "layer_ionisation_energy_eV": 6.49, "layer_electron_affinity_eV": 4.02, "layer_magnetic_order": "none", "layer_thickness_between_outermost_nuclei_Å": 6.08, "layer_strain_when_freed_percent": {"least": -0.8, "greatest": 0.5}, "layer_spacing_in_the_crystal_Å": 7.87, "shortest_contact_between_layers_Å": 3.82}, "structure": {"free_layer": {"layer_group_in_its_standard_setting": "p112/a", "cell": {"a": 7.02, "b": 6.954, "gamma": 109.93}, "columns": ["element", "x", "y", "height_Å"], "atoms": [["Ag", 0.75, 0.5, -1.169], ["Ag", 0.25, 0.5, 1.169], ["Sb", 0.25, 0.0, -1.289], ["Sb", 0.75, 0.0, 1.289], ["Br", 0.0057, 0.7664, -3.04], ["Br", 0.4943, 0.2335, -3.04], ["Br", 0.0167, 0.2618, -1.044], ["Br", 0.4833, 0.7381, -1.044], ["Br", 0.5167, 0.2618, 1.044], ["Br", 0.9833, 0.7381, 1.044], ["Br", 0.5057, 0.7664, 3.04], ["Br", 0.9943, 0.2335, 3.04]], "relaxed_in": "r²SCAN+rVV10"}, "bulk_crystal": {"cell": {"a": 8.068, "b": 15.733, "c": 6.992, "beta": 125.28}, "sites": [["Ag", "4e", 0, 0.1716, 0.25], ["Sb", "4e", 0, 0.6687, 0.25], ["Br", "8f", 0.231, 0.3143, 0.2455], ["Br", "8f", 0.2473, 0.4432, 0.7701]], "relaxed_in": "r²SCAN+rVV10", "starting_structure": "a calculated one from the Alexandria database"}}, "ground_state": {"method": "r²SCAN+rVV10", "program": "dft", "energy_above_hull_meV_per_atom": 15, "magnetic_order": "none"}, "notes_on_the_results": {"notes": ["Where the edges lie is less sure than the gap, since other valleys may come close.", "In HSE06, by the DFT code, at the same positions and without spin–orbit coupling, the layer's gap is 3.02 eV, indirect by 0.20 eV. The crystal's gap in HSE06 is 2.77 eV.", "In the DFT code's r²SCAN+rVV10, the layer's gap is 2.39 eV with spin–orbit coupling and 2.48 eV without."]}, "run_times": {"this_property": ["r²SCAN+rVV10 single point, 7 runs (12 atoms): from 16 s (4×4×4 k-mesh) to 36 s (16 k-points, cell with vacuum) on 4 vCPUs (Intel Xeon), summing to 2.5 min.", "r²SCAN+rVV10 single point, 2 runs (12 atoms, 4×4×4 k-mesh): 5 to 8 s each on 16 vCPUs.", "r²SCAN+rVV10 relaxation in a fixed cell, 5 runs (12 atoms, 16 k-points, cell with vacuum): from 7 s (4 steps) to 19 s (6 steps) on 16 vCPUs, summing to 60 s.", "r²SCAN+rVV10 single point with band energies, 6 runs (12 atoms, cell with vacuum): from 14 s (16 k-points, bands at 22 k-points) to 40 s (16 k-points, bands at 64 k-points) on 16 vCPUs (Intel Xeon), summing to 2.1 min.", "HSE06 single point with band energies (12 atoms, 9 k-points, bands at 3 k-points, cell with vacuum): 18 s on 32 vCPUs (Intel Xeon).", "HSE06 single point with band energies (12 atoms, 36 k-points, bands at 2 k-points): 13 s on 16 vCPUs (AMD EPYC).", "r²SCAN+rVV10+SOC single point with band energies (12 atoms, 9 k-points, bands at 16 k-points, cell with vacuum): 35 s on 16 vCPUs (Intel Xeon).", "Together these used 86 vCPU-minutes."]}}